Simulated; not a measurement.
{"formula": "Sc3PdAuIn3", "space_group": "P-6", "property": "Bader charges", "method": {"name": "r²SCAN, with Bader's analysis of the density", "program": "our DFT code", "known_error": "In our tests on over 100 crystals, our DFT code's and VASP's mean charges of an element differed by 0.01 e in the median, and by about 0.3 e at most, in perchlorates, where our DFT code's match a calculation with all the electrons."}, "notes": ["A Bader charge is not an oxidation state: in a salt it's usually smaller, and in an alloy it also counts how the atoms share the space.", "Our own script averages the atoms' charges, and gives any maximum of the density on a bond between two like atoms of a non-metal or metalloid to those atoms.", "Electrons between the atoms, as in an electride, count as an atom's unless the density has a maximum there.", "The values leave out spin–orbit coupling."], "values": {"mean_charges_e": {"Sc": 1.56, "Pd": -1.58, "Au": -1.64, "In": -0.48}, "mean_basin_volumes_Å3": {"Sc": 11.7, "Pd": 24.6, "Au": 27.1, "In": 26.3}}, "structure": {"cell": {"a": 7.497, "c": 3.399}, "sites": [["Sc", "3j", 0.0781, 0.3253, 0], ["Pd", "1b", 0, 0, 0.5], ["Au", "1d", "1/3", "2/3", 0.5], ["In", "3k", 0.43, 0.3309, 0.5]], "relaxed_in": "r²SCAN", "starting_structure": "a calculated one from the Open Quantum Materials Database"}, "ground_state": {"method": "r²SCAN", "program": "our DFT code", "energy_above_hull_meV_per_atom": 9, "magnetic_order": "none"}, "run_times": {"this_property": ["Our DFT code, r²SCAN single point with Bader charges (8 atoms, 735 k-points): 38 s on 4 vCPUs (AMD EPYC)."]}}